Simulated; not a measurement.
{"formula": "C14H11ClN2OS", "space_group": "P-1", "property": "orbital make-up of the electronic states", "method": {"name": "r²SCAN+rVV10, with Löwdin's projections of the states", "program": "our DFT code", "known_error": "In our tests on 61 crystals, our DFT code and VASP agreed within 0.05 eV on a centre and 1 point on a share nine times in ten, but another choice of orbitals often changes a share by 10 to 60% of itself, and typically moves a centre by 0.1 eV, or by 0.3 for an early metal's d and 0.7 for a metal's p."}, "notes": ["Our DFT code projects the states on free atoms' orbitals, made orthogonal by Löwdin's method, and our own script averages over energy, so counts and shares are approximate.", "A shell's centre is the mean energy of the middle 80% of its filled states, over all its element's atoms, and its marks are the means around their 10% and 90% points. Its count includes its share of the bonds, so a formally empty shell has one too.", "Energies are from the valence-band top, and states are counted down to −12 eV. A shell may have gaps between its marks, so its centre is a mean and needn't be a level. Weight in a distant band can pull a mark far out, and the centre too.", "The shares of the highest filled and the lowest empty state are means over any states that are degenerate with them. Those within 0.3 eV can differ, since a flatter band nearby can outweigh that state.", "The rest of the states lies in shells that aren't named, such as most elements' outer s, or in no orbital, as between the atoms.", "The remaining notes are on the crystal's structure and ground state.", "In a crystal of molecules, the gap in r²SCAN+rVV10 was typically 35 to 45% narrower than by G₀W₀ in our tests."], "caution": "Some of these results are doubtful; see the notes after them.", "structure": {"cell": {"a": 7.467, "b": 8.708, "c": 10.911, "alpha": 82.42, "beta": 70.72, "gamma": 69.78}, "sites": [["C", "2i", 0.0309, 0.3099, 0.0605], ["C", "2i", 0.064, 0.3791, 0.1554], ["C", "2i", 0.0963, 0.5213, 0.7513], ["C", "2i", 0.1641, 0.6566, 0.9412], ["C", "2i", 0.2386, 0.8111, 0.2692], ["C", "2i", 0.2466, 0.0589, 0.3587], ["C", "2i", 0.252, 0.1353, 0.4603], ["C", "2i", 0.2501, 0.8964, 0.3739], ["C", "2i", 0.2589, 0.0536, 0.5777], ["C", "2i", 0.2536, 0.8138, 0.4923], ["C", "2i", 0.2585, 0.8925, 0.5931], ["C", "2i", 0.2914, 0.4903, 0.7531], ["C", "2i", 0.2868, 0.8278, 0.032], ["C", "2i", 0.3262, 0.5569, 0.8485], ["H", "2i", 0.0693, 0.4688, 0.6772], ["H", "2i", 0.1548, 0.2318, 0.9873], ["H", "2i", 0.1429, 0.6754, 0.1378], ["H", "2i", 0.2165, 0.3555, 0.1557], ["H", "2i", 0.2326, 0.1283, 0.2708], ["H", "2i", 0.2514, 0.6889, 0.5044], ["H", "2i", 0.2638, 0.1149, 0.6562], ["H", "2i", 0.264, 0.8289, 0.6848], ["H", "2i", 0.3797, 0.9532, 0.1283], ["H", "2i", 0.4166, 0.414, 0.6795], ["H", "2i", 0.4775, 0.5328, 0.8509], ["O", "2i", 0.1761, 0.6937, 0.2923], ["N", "2i", 0.1947, 0.7172, 0.0451], ["N", "2i", 0.3015, 0.8725, 0.1445], ["S", "2i", 0.3786, 0.9157, 0.8896], ["Cl", "2i", 0.2485, 0.3369, 0.4375]], "relaxed_in": "r²SCAN+rVV10", "starting_structure": "a measured one from the Crystallography Open Database"}, "values": {"filled_shells": {"C 2p": {"electrons_per_atom": 2.7, "centre_eV": -4.99, "lower_mark_eV": -9.6, "upper_mark_eV": -1.2}, "H 1s": {"electrons_per_atom": 0.7, "centre_eV": -6.19, "lower_mark_eV": -10.1, "upper_mark_eV": -3.4}, "O 2p": {"electrons_per_atom": 4.6, "centre_eV": -3.84, "lower_mark_eV": -7.3, "upper_mark_eV": -1.5}, "N 2p": {"electrons_per_atom": 3.6, "centre_eV": -6.24, "lower_mark_eV": -10.6, "upper_mark_eV": -1.4}, "S 3p": {"electrons_per_atom": 4.4, "centre_eV": -1.3, "lower_mark_eV": -4.8, "upper_mark_eV": -0.1}, "Cl 3p": {"electrons_per_atom": 5.1, "centre_eV": -3.22, "lower_mark_eV": -6.4, "upper_mark_eV": -1.3}}, "shares_within_0.3_eV_of_the_valence_band_top_percent": {"S 3p": 72, "C 2p": 17, "N 2p": 6, "O 2p": 2, "H 1s": 1, "the rest": 2}, "shares_within_0.3_eV_of_the_conduction_band_bottom_percent": {"C 2p": 69, "O 2p": 14, "N 2p": 6, "S 3p": 6, "the rest": 4}, "shares_of_the_highest_filled_state_percent": {"S 3p": 80, "C 2p": 14, "N 2p": 3, "O 2p": 1, "H 1s": 1, "the rest": 2}, "shares_of_the_lowest_empty_state_percent": {"C 2p": 69, "O 2p": 15, "N 2p": 6, "S 3p": 4, "H 1s": 1, "the rest": 5}}, "ground_state": {"method": "r²SCAN+rVV10", "program": "our DFT code", "energy_above_hull_meV_per_atom": 238, "magnetic_order": "none"}, "notes_on_the_results": {"notes": ["What a shell has below the lowest energy that is counted, as in the 2s bands of N, O and F, is left out, so its count can be short. That limit may run through a band here, so the marks and centres of H 1s and N 2p may depend on it.", "The remaining notes are on the crystal's structure and ground state.", "Its volume ends 6% smaller than in the measured structure from which it began. The calculation leaves out thermal and zero-point expansion."]}, "run_times": {"this_property": ["Our DFT code, r²SCAN+rVV10 single point with density of states (60 atoms, 36 k-points, 378-point k-mesh for the density of states): 4.6 min on 16 vCPUs (Intel Xeon)."]}}